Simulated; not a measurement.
{"material": "amorphous SiO₂/largely crystalline HfO₂ with an oxide layer of 75% Ca and 25% Sn", "family": "dipole layers between amorphous silica and largely crystalline hafnia", "design": {"dopant": "Sn", "codopant": "Ca", "share": 75}, "added_cations_1e14_per_cm2": {"Ca": 5.44, "Sn": 1.81}, "method": "Learned potentials made this structure. NEP89 quenched the two films, and PET-MAD relaxed them, and then, with every mass set to 25 u, melted the middle of the stack at 5000 K, held it at 3200 K for 4.5 ps, cooled it to 1400 K in 9 ps and then to 100 K, and relaxed it. r²SCAN at 500 eV (PAW, Γ point, dipole correction) then relaxed it for up to 12 steps, towards 0.12 eV/Å. Atoms tagged 0 stayed where the potentials put them, and those tagged 2 moved as one body. The undoped stacks' and crystalline oxides' values were calculated beforehand in the DFT code, with the same PAW files. A threshold shift is the vacuum step of a blank, which is the same stack with a layer of HfO₂, less this stack's.", "check_against_measurements": "This method missed its check: for six elements, differences between mean shifts were 0.32 V off, where 0.25 was allowed and predicting no change gives 0.44. That supports a large change's direction, and not its size. The other quantities are unchecked. No measured shift was compared for Ca. No measured shift was compared for Sn.", "limits": "There is no silicon channel, gate metal or fixed charge, and the layer was put at the interface by hand. The potentials have no explicit long-range electrostatics. PET-MAD's energies favour large dipoles more than r²SCAN's do, so it probably exaggerates differences between layers. The slab's free faces can set its gap. The melt's height is fixed by an assumed volume for each oxide, which the added thickness mostly repeats.", "note": "This is one small glass. Its step scatters from glass to glass by 0.6 to 1.2 V, depending on the layer, so only the mean of many is a prediction. A state's shares are as the DFT code divides it among the atoms, and another division would give other shares.", "zero_of_the_shifts": "The blank only adds HfO₂ to HfO₂, which should shift nothing, yet its vacuum step lies 0.26 ± 0.05 V from that of the stack with no layer, for an unknown cause. So the zero of these shifts is unsure by about that much, and those from the blank were mostly more negative than the measured ones.", "threshold_shift_of_all_cells_V": {"mean": -0.666, "standard_error": 0.08, "cells": 123, "mean_from_the_stack_with_no_layer": -0.394}, "r2SCAN": {"vacuum_step_hafnia_less_silica_eV": -0.665, "slab_gap_eV": 2.571, "highest_filled_state_shares": {"Si": 0.0, "O": 0.94, "Hf": 0.05, "Sn": 0.0, "Ca": 0.01}, "lowest_empty_state_shares": {"Si": 0.06, "O": 0.57, "Hf": 0.01, "Sn": 0.35, "Ca": 0.01}, "threshold_shift_V": -0.935, "largest_force_left_eV_per_angstrom": 0.107, "dopants": {"Ca": {"effective_coordination_number": 4.81, "oxygen_bond_angstrom": 2.358, "share_of_its_oxygens_on_Si": 0.42, "share_of_its_oxygens_on_Hf": 0.81}, "Sn": {"effective_coordination_number": 4.0, "oxygen_bond_angstrom": 1.95, "share_of_its_oxygens_on_Si": 0.88, "share_of_its_oxygens_on_Hf": 0.12}}, "Si_O_Si_bridges": 37, "oxygens_on_one_Si": 22, "O_O_bonds": 0}, "structure_from_the_learned_potentials": {"cell_angstrom": [10.5, 10.5, 29.0], "elements": "Si Si Si Si O Si O O O O O O O O Si O Si O O O O Si Si O Si O Si Si O Si O Si O O Si O O Si Si O Si O O O Si O Si O O O O O O O O Si O O O Si O O O O O O Si O O O Si O O O O Hf Hf Hf O O Hf O Hf O Hf O O Hf O O Hf Hf O O Hf Hf O O Hf Hf O O O O Hf O O Hf O Hf O O Hf O O O O O O O Hf O O O O Hf Hf O O O O O Hf Hf O O O O O O O O Hf Hf O O Sn Sn O O O Ca Ca O O O Ca Ca O O Ca Ca", "tags": "101101010100101010011001100100000010100100011100110111110010110101011110122222222111122111122121111111221112212121212212111211212211122212122222111111111111111111", "positions_angstrom": [[4.596, 1.253, 16.978], [0.029, 0.477, 6.35], [6.998, 4.146, 14.371], [1.917, 0.463, 9.944], [0.359, 4.674, 5.711], [1.296, 2.2, 12.47], [9.82, 3.483, 7.733], [10.188, 1.929, 12.532], [0.684, 6.24, 7.92], [5.832, 1.593, 18.091], [0.181, 1.954, 5.698], [3.672, 9.9, 8.002], [9.767, 7.616, 10.12], [10.15, 7.222, 5.722], [4.456, 3.985, 9.623], [7.643, 7.976, 5.8], [10.275, 6.27, 9.304], [6.54, 6.491, 7.598], [8.519, 3.264, 5.43], [3.177, 9.959, 10.375], [3.332, 7.784, 14.369], [5.299, 6.483, 8.61], [2.772, 0.63, 7.4], [8.485, 3.526, 14.596], [7.192, 10.115, 10.755], [7.267, 3.893, 7.652], [9.726, 9.904, 8.871], [1.958, 5.012, 11.331], [4.418, 3.445, 8.101], [9.18, 8.419, 6.226], [9.658, 9.838, 5.55], [4.358, 3.107, 6.531], [4.987, 6.878, 5.519], [2.139, 1.494, 8.629], [0.349, 7.945, 16.925], [1.559, 10.446, 6.558], [2.56, 6.124, 12.381], [0.732, 6.16, 6.29], [6.57, 6.749, 6.009], [5.788, 10.177, 9.928], [3.713, 6.039, 6.182], [9.44, 8.628, 7.845], [3.912, 6.239, 7.786], [5.094, 2.817, 10.547], [4.405, 9.45, 9.409], [3.784, 5.147, 14.661], [8.556, 4.02, 8.607], [9.779, 0.637, 7.794], [3.716, 2.681, 16.948], [8.448, 6.524, 12.23], [2.232, 6.563, 5.789], [1.77, 1.52, 11.099], [5.471, 5.282, 9.679], [10.098, 8.649, 12.547], [8.322, 3.213, 9.998], [9.118, 7.883, 11.602], [7.074, 5.351, 5.359], [8.817, 5.601, 8.93], [0.608, 7.176, 18.316], [9.993, 3.36, 6.121], [0.704, 5.544, 10.442], [2.19, 1.668, 13.676], [3.708, 4.437, 5.834], [0.642, 9.982, 9.667], [3.584, 1.677, 6.442], [1.471, 3.827, 12.316], [7.146, 3.866, 6.027], [3.054, 4.447, 10.272], [4.936, 7.908, 9.351], [8.454, 10.242, 9.777], [3.688, 6.423, 13.584], [5.812, 2.971, 5.797], [0.376, 2.839, 19.331], [0.6, 6.596, 23.588], [7.603, 6.595, 23.581], [4.103, 10.476, 22.11], [5.852, 2.641, 23.211], [7.602, 10.478, 22.112], [5.852, 4.112, 21.818], [9.355, 6.64, 21.625], [9.352, 2.64, 23.218], [8.048, 2.704, 19.279], [2.504, 9.977, 19.084], [0.194, 2.398, 15.586], [9.386, 1.672, 14.285], [5.854, 6.639, 21.625], [9.353, 4.112, 21.827], [4.458, 4.791, 16.622], [5.947, 8.2, 19.344], [4.186, 5.628, 19.968], [8.071, 9.638, 15.868], [7.603, 5.226, 22.108], [7.598, 3.788, 23.638], [0.581, 5.328, 20.006], [0.603, 5.228, 22.114], [9.176, 4.784, 19.173], [3.967, 2.855, 19.78], [1.914, 1.197, 17.986], [9.551, 1.378, 19.536], [2.369, 3.037, 18.721], [1.382, 9.28, 16.854], [7.247, 4.804, 20.112], [2.349, 1.392, 21.628], [2.351, 9.364, 21.827], [5.959, 3.118, 19.717], [0.526, 10.304, 19.911], [4.067, 10.317, 17.631], [0.6, 10.478, 22.114], [5.854, 1.389, 21.628], [6.065, 6.305, 19.074], [2.349, 6.643, 21.63], [5.833, 4.279, 18.108], [4.102, 5.227, 22.109], [5.09, 6.563, 17.177], [4.104, 6.593, 23.584], [7.544, 8.702, 11.539], [9.352, 9.363, 21.822], [4.103, 3.786, 23.636], [4.163, 10.473, 20.059], [5.853, 9.361, 21.821], [5.97, 10.071, 19.061], [7.791, 10.443, 19.933], [8.155, 6.517, 18.78], [0.602, 1.346, 23.589], [9.214, 4.328, 17.332], [0.546, 0.682, 16.589], [2.352, 2.64, 23.214], [2.646, 4.879, 17.844], [7.601, 9.037, 23.638], [0.599, 9.038, 23.639], [2.946, 8.114, 19.012], [7.747, 0.996, 15.203], [2.299, 6.333, 19.406], [2.351, 7.891, 23.215], [4.103, 9.035, 23.638], [0.603, 3.789, 23.641], [6.91, 8.576, 14.618], [7.603, 1.346, 23.587], [6.673, 9.644, 17.201], [4.102, 1.344, 23.583], [2.352, 4.113, 21.825], [9.352, 1.392, 21.631], [5.853, 7.889, 23.211], [9.351, 7.89, 23.211], [7.19, 0.882, 11.783], [0.434, 7.052, 15.585], [6.881, 7.155, 13.265], [6.908, 2.74, 11.224], [9.382, 0.818, 17.582], [5.931, 3.636, 15.495], [5.088, 6.616, 12.737], [4.182, 2.478, 14.165], [7.658, 2.645, 16.927], [6.414, 3.558, 12.945], [10.09, 10.329, 14.966], [4.855, 0.825, 15.466], [1.163, 8.603, 14.038], [4.792, 8.735, 15.99], [7.173, 5.719, 14.58], [9.355, 8.607, 17.076], [10.226, 4.851, 15.523], [9.219, 8.306, 19.508]]}, "structure_after_r2SCAN": {"cell_angstrom": [10.5, 10.5, 29.0], "elements": "Si Si Si Si O Si O O O O O O O O Si O Si O O O O Si Si O Si O Si Si O Si O Si O O Si O O Si Si O Si O O O Si O Si O O O O O O O O Si O O O Si O O O O O O Si O O O Si O O O O Hf Hf Hf O O Hf O Hf O Hf O O Hf O O Hf Hf O O Hf Hf O O Hf Hf O O O O Hf O O Hf O Hf O O Hf O O O O O O O Hf O O O O Hf Hf O O O O O Hf Hf O O O O O O O O Hf Hf O O Sn Sn O O O Ca Ca O O O Ca Ca O O Ca Ca", "tags": "101101010100101010011001100100000010100100011100110111110010110101011110122222222111122111122121111111221112212121212212111211212211122212122222111111111111111111", "positions_angstrom": [[4.182, 0.967, 16.937], [0.029, 0.477, 6.35], [6.804, 3.963, 14.347], [1.902, 0.438, 9.93], [0.359, 4.674, 5.711], [1.08, 2.124, 12.445], [9.82, 3.483, 7.733], [9.969, 1.903, 12.482], [0.684, 6.24, 7.92], [5.394, 1.274, 18.079], [0.181, 1.954, 5.698], [3.672, 9.9, 8.002], [9.731, 7.583, 10.134], [10.15, 7.222, 5.722], [4.455, 3.962, 9.626], [7.643, 7.976, 5.8], [10.266, 6.261, 9.3], [6.54, 6.491, 7.598], [8.519, 3.264, 5.43], [3.191, 9.98, 10.377], [3.108, 7.582, 14.391], [5.299, 6.483, 8.61], [2.772, 0.63, 7.4], [8.219, 3.207, 14.546], [7.187, 10.104, 10.732], [7.267, 3.893, 7.652], [9.726, 9.904, 8.871], [1.888, 4.905, 11.296], [4.418, 3.445, 8.101], [9.18, 8.419, 6.226], [9.658, 9.838, 5.55], [4.358, 3.107, 6.531], [4.987, 6.878, 5.519], [2.139, 1.494, 8.629], [0.003, 7.681, 16.995], [1.559, 10.446, 6.558], [2.438, 6.024, 12.344], [0.732, 6.16, 6.29], [6.57, 6.749, 6.009], [5.796, 10.197, 9.885], [3.713, 6.039, 6.182], [9.44, 8.628, 7.845], [3.912, 6.239, 7.786], [5.124, 2.761, 10.476], [4.41, 9.458, 9.406], [3.482, 4.925, 14.627], [8.556, 4.02, 8.607], [9.779, 0.637, 7.794], [3.321, 2.4, 16.901], [8.203, 6.395, 12.069], [2.232, 6.563, 5.789], [1.616, 1.437, 11.097], [5.445, 5.281, 9.683], [9.905, 8.417, 12.629], [8.313, 3.21, 9.99], [8.948, 7.778, 11.569], [7.074, 5.351, 5.359], [8.817, 5.601, 8.93], [0.207, 6.95, 18.414], [9.993, 3.36, 6.121], [0.669, 5.474, 10.394], [1.907, 1.562, 13.678], [3.708, 4.437, 5.834], [0.666, 9.917, 9.615], [3.584, 1.677, 6.442], [1.349, 3.728, 12.253], [7.146, 3.866, 6.027], [3.037, 4.361, 10.281], [4.932, 7.912, 9.35], [8.469, 10.262, 9.78], [3.494, 6.232, 13.608], [5.812, 2.971, 5.797], [-0.145, 2.457, 19.216], [0.168, 6.218, 23.519], [7.172, 6.218, 23.512], [3.671, 10.099, 22.041], [5.42, 2.264, 23.142], [7.171, 10.101, 22.043], [5.421, 3.734, 21.749], [8.923, 6.263, 21.556], [8.92, 2.263, 23.148], [7.615, 2.344, 19.209], [2.064, 9.596, 18.978], [-0.128, 2.15, 15.595], [9.162, 1.391, 14.209], [5.422, 6.262, 21.556], [8.921, 3.734, 21.758], [4.05, 4.497, 16.596], [5.705, 7.865, 19.22], [3.788, 5.262, 19.91], [7.778, 9.441, 15.908], [7.171, 4.849, 22.039], [7.167, 3.411, 23.569], [0.225, 4.881, 19.915], [0.171, 4.851, 22.044], [8.777, 4.308, 19.137], [3.528, 2.53, 19.749], [1.57, 0.929, 18.007], [9.069, 0.964, 19.478], [1.917, 2.773, 18.739], [0.998, 9.045, 16.981], [6.826, 4.43, 20.061], [1.917, 1.014, 21.559], [1.92, 8.987, 21.758], [5.517, 2.782, 19.664], [0.088, 9.953, 19.83], [3.657, 10.003, 17.525], [0.169, 10.101, 22.045], [5.422, 1.011, 21.559], [5.708, 5.948, 19.009], [1.917, 6.265, 21.561], [5.424, 3.943, 18.042], [3.671, 4.85, 22.04], [4.733, 6.248, 17.126], [3.672, 6.216, 23.514], [7.476, 8.676, 11.467], [8.92, 8.986, 21.753], [3.672, 3.409, 23.567], [3.724, 10.08, 19.983], [5.422, 8.983, 21.752], [5.538, 9.746, 19.032], [7.362, 10.106, 19.88], [7.774, 6.08, 18.706], [0.17, 0.969, 23.52], [8.793, 3.955, 17.28], [0.18, 0.483, 16.628], [1.92, 2.263, 23.145], [2.239, 4.589, 17.79], [7.169, 8.66, 23.569], [0.168, 8.661, 23.57], [2.638, 7.751, 18.898], [7.492, 0.735, 15.078], [1.92, 6.017, 19.369], [1.919, 7.514, 23.146], [3.671, 8.658, 23.568], [0.171, 3.411, 23.572], [6.697, 8.355, 14.603], [7.171, 0.968, 23.518], [6.317, 9.428, 17.16], [3.67, 0.967, 23.514], [1.921, 3.736, 21.756], [8.92, 1.014, 21.562], [5.421, 7.512, 23.142], [8.92, 7.512, 23.142], [7.184, 0.856, 11.786], [0.214, 6.799, 15.663], [6.758, 6.916, 13.305], [6.91, 2.72, 11.222], [8.922, 0.453, 17.485], [5.655, 3.485, 15.392], [4.949, 6.392, 12.855], [3.946, 2.243, 14.105], [7.226, 2.306, 16.845], [6.256, 3.582, 12.848], [9.876, 10.086, 14.97], [4.564, 0.623, 15.43], [0.942, 8.365, 14.135], [4.532, 8.413, 16.011], [7.218, 5.504, 14.601], [8.981, 8.262, 17.045], [9.804, 4.648, 15.532], [8.719, 7.897, 19.463]]}, "run_times": ["melt and quench of 2 cells with the learned potential PET-MAD, 64 runs (162 atoms): 1,901 to 6,134 s each on 4 vCPUs (AMD EPYC, Intel Xeon).", "r²SCAN relaxation, 128 runs (162 atoms): 123 to 1,045 s each on 16 vCPUs (AMD EPYC, Intel Xeon).", "HSE06 single point, 4 runs (162 atoms): 644 to 1,051 s each on 16 vCPUs (Intel Xeon)."]}